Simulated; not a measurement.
{"material": "amorphous Si₆₈Ge₁₇Al₁₅ oxide", "family": "silicate glasses and oxynitrides", "design": {"base": "Si", "second": "Ge", "second_percent": 17, "third": "Al", "third_percent": 15, "fourth": null, "fourth_percent": 0, "nitrogen": 0}, "nominal_atomic_percent": {"Al": 5.13, "Ge": 5.81, "O": 65.81, "Si": 23.25}, "method": "One cell of this glass, which learned potentials quenched from the melt and DFT then relaxed. One cell's values scatter about the glass's. Springs kept the hot anions from pairing. So fast a quench leaves more disorder than a real glass has, and the composition may really crystallise or unmix. VASP then calculated the cells in r²SCAN+rVV10 at one k-point, without spin. A cell counts as relaxed if no force is over 0.15 eV/Å. A learned potential proposes how the ions follow a strain or a field, and directions in which it slides are pinned. That can leave one cell's modulus a fifth too high. The moduli are Voigt's averages, an upper bound. Neighbours are counted within 1.32 times the cation's usual distance to its three nearest anions, and their means are over the cations. The mean bond length averages each kind of bond's median. The formation energy is from the elements' crystals and molecules, whose runs had their own cutoff and k-meshes, with no correction. The electrons' responses are plain r²SCAN's. The spectrum is of independent electrons on a finer mesh, with the empty bands raised by HSE06's shift. Tauc's line is fitted where α is 30,000 to 100,000 per cm, and no gap is given where it ends well below the cells' lowest transitions. The index is at 633 nm, from ε∞ in a finite field, with that spectrum's dispersion.", "check_against_measurements": {"summary": "Against measurements on dense films and bulk glasses of oxides and oxynitrides, this method's mean error, and its root-mean-square error in a change, were: density 1% low and 5% (45 cases); Young's modulus 18% low and 21% (29 cases); index 1% high and 3% (34 cases); dielectric constant κ 3% low and 37% (76 cases); Tauc gap 13% low and 23% (31 cases, and 1 with no value). Over amorphous materials of all sorts, they were 1% high and 2% for 50 bond lengths, and 1% high and 13% for 53 coordination numbers. No formation energy or thermal conductivity was compared.", "properties": {"density": {"bar": "met", "least_change_taken_as_resolved": "12%"}, "Young's modulus": {"bar": "missed, with an error in a change of 21% (23% among films), against a bar of 11% and 64% for predicting no change", "least_change_taken_as_resolved": "26%"}, "refractive index": {"bar": "missed, with an error in a change of 4.1% among films, against a bar of 3.5% and 19% for predicting no change", "least_change_taken_as_resolved": "7%"}, "dielectric constant κ": {"bar": "missed, with an error in a change of 37% (45% among films), against a bar of 15% and 90% for predicting no change", "least_change_taken_as_resolved": "57%"}, "Tauc gap": {"bar": "missed, with an error in a change of 23%, against a bar of 9% and 39% for predicting no change", "least_change_taken_as_resolved": "26%"}, "mean bond length": {"bar": "missed, with an error in a change of 2.7% among films, against a bar of 2% and 22% for predicting no change", "least_change_taken_as_resolved": "4%"}, "mean coordination number": {"bar": "missed, with an error in a change of 13% (15% among films), against a bar of 10% and 69% for predicting no change", "least_change_taken_as_resolved": "17%"}}}, "atoms_in_the_cell": {"Al": 4, "Ge": 6, "O": 66, "Si": 24}, "density_g_per_cm3": 2.369, "youngs_modulus_gpa": 62.624, "mean_coordination": 4.0, "mean_bond_length_angstrom": 1.655, "formation_energy_ev_per_atom": -2.761, "static_dielectric_constant": 3.923, "refractive_index": 1.468, "tauc_gap_ev": 6.003, "bulk_modulus_gpa": 40.616, "shear_modulus_gpa": 25.19, "electronic_dielectric_constant": 2.131, "hse06_gap_between_levels_at_gamma_ev": 5.881, "failures": [], "structure_from_the_learned_potential": {"cubic_cell_side_angstrom": 11.7, "positions_angstrom": {"Al": [[3.162, 9.58, 7.082], [6.427, 0.303, 9.494], [5.241, 4.594, 9.679], [9.037, 8.875, 5.517]], "Ge": [[7.863, 0.264, 6.568], [2.125, 4.541, 2.663], [9.059, 1.349, 10.981], [3.512, 3.715, 7.205], [2.454, 6.754, 0.689], [5.441, 5.535, 0.688]], "O": [[0.429, 10.487, 9.376], [1.956, 2.993, 7.003], [1.166, 8.895, 4.573], [4.176, 6.738, 0.578], [11.508, 2.648, 8.542], [5.987, 3.254, 4.204], [3.459, 4.106, 3.738], [9.585, 0.855, 3.648], [2.61, 3.818, 1.119], [0.869, 0.567, 7.417], [0.503, 4.164, 3.157], [7.925, 5.974, 7.305], [9.467, 1.024, 6.318], [7.934, 7.327, 2.074], [6.82, 6.349, 11.681], [1.248, 9.753, 6.944], [10.98, 7.159, 10.939], [1.982, 8.419, 0.624], [10.034, 0.125, 10.176], [7.491, 1.391, 10.342], [3.541, 9.783, 5.435], [5.933, 10.783, 10.594], [5.188, 4.204, 11.349], [4.704, 2.51, 2.016], [9.27, 3.949, 8.273], [5.576, 5.017, 2.348], [10.889, 9.736, 11.543], [6.651, 1.148, 5.667], [4.475, 8.666, 10.201], [4.958, 1.127, 8.987], [6.307, 7.823, 8.456], [5.598, 6.625, 6.238], [2.028, 6.241, 2.316], [1.594, 10.626, 1.901], [7.391, 3.537, 6.446], [7.622, 8.383, 6.306], [3.218, 7.283, 5.073], [2.224, 1.645, 9.248], [8.645, 10.689, 5.347], [6.677, 4.25, 8.851], [11.273, 4.87, 9.813], [6.217, 8.818, 0.598], [9.996, 3.147, 2.344], [7.286, 11.395, 8.043], [9.87, 2.87, 10.654], [10.615, 8.863, 6.265], [0.642, 0.244, 11.524], [10.455, 7.936, 1.679], [2.44, 1.282, 1.564], [11.327, 11.037, 5.057], [9.217, 1.03, 1.01], [9.379, 8.084, 4.062], [11.644, 1.041, 2.192], [11.214, 4.962, 0.787], [3.833, 1.975, 11.223], [8.672, 8.291, 11.443], [3.312, 5.383, 6.831], [3.795, 7.952, 7.623], [9.938, 5.707, 2.964], [3.268, 8.919, 2.917], [3.966, 10.142, 0.64], [2.941, 10.706, 8.363], [4.764, 2.863, 6.415], [3.929, 3.514, 8.966], [1.583, 5.918, 11.136], [4.503, 6.119, 9.341]], "Si": [[7.41, 7.738, 0.597], [3.774, 1.929, 9.635], [1.141, 0.372, 1.36], [10.255, 8.294, 0.119], [1.181, 2.021, 8.058], [3.439, 2.407, 1.009], [11.322, 11.008, 10.678], [10.107, 1.537, 2.261], [9.898, 0.099, 5.025], [11.667, 5.716, 11.12], [6.917, 7.207, 7.067], [6.223, 2.717, 5.705], [10.436, 3.581, 9.321], [4.942, 3.715, 3.079], [2.796, 8.749, 4.435], [10.832, 4.531, 2.308], [7.814, 4.418, 7.758], [2.734, 9.55, 1.511], [5.174, 9.639, 11.354], [0.173, 9.593, 5.65], [9.424, 7.249, 2.738], [4.01, 6.751, 6.362], [1.351, 10.919, 8.161], [4.827, 7.631, 9.053]]}}, "structure_relaxed_by_dft": {"cubic_cell_side_angstrom": 11.681, "positions_angstrom": {"Al": [[3.156, 9.559, 7.053], [6.419, 0.314, 9.483], [5.197, 4.591, 9.667], [9.021, 8.863, 5.523]], "Ge": [[7.867, 0.261, 6.567], [2.126, 4.548, 2.67], [9.04, 1.344, 10.975], [3.502, 3.694, 7.182], [2.458, 6.744, 0.679], [5.441, 5.529, 0.691]], "O": [[0.435, 10.463, 9.361], [1.942, 2.976, 6.978], [1.164, 8.859, 4.556], [4.182, 6.739, 0.574], [11.482, 2.637, 8.537], [5.989, 3.249, 4.205], [3.46, 4.106, 3.747], [9.566, 0.859, 3.656], [2.619, 3.835, 1.12], [0.856, 0.553, 7.395], [0.501, 4.166, 3.161], [7.926, 5.96, 7.294], [9.475, 1.028, 6.326], [7.918, 7.329, 2.069], [6.825, 6.332, 11.652], [1.255, 9.729, 6.924], [10.987, 7.163, 10.927], [1.97, 8.409, 0.595], [10.014, 0.128, 10.149], [7.469, 1.406, 10.342], [3.537, 9.755, 5.406], [5.921, 10.771, 10.57], [5.173, 4.194, 11.336], [4.704, 2.514, 2.016], [9.228, 3.924, 8.299], [5.572, 5.023, 2.356], [10.875, 9.74, 11.543], [6.648, 1.125, 5.656], [4.445, 8.666, 10.169], [4.952, 1.126, 8.965], [6.287, 7.784, 8.456], [5.603, 6.607, 6.22], [2.027, 6.251, 2.315], [1.587, 10.616, 1.896], [7.382, 3.51, 6.45], [7.606, 8.382, 6.315], [3.23, 7.253, 5.031], [2.214, 1.627, 9.224], [8.641, 10.672, 5.355], [6.623, 4.267, 8.818], [11.238, 4.866, 9.804], [6.199, 8.798, 0.578], [9.971, 3.145, 2.333], [7.302, 11.385, 8.054], [9.874, 2.855, 10.668], [10.598, 8.847, 6.268], [0.644, 0.262, 11.497], [10.438, 7.93, 1.683], [2.432, 1.299, 1.564], [11.321, 11.012, 5.042], [9.195, 1.007, 1.019], [9.362, 8.081, 4.066], [11.619, 1.046, 2.191], [11.207, 4.967, 0.794], [3.823, 1.974, 11.202], [8.667, 8.281, 11.421], [3.32, 5.361, 6.795], [3.794, 7.934, 7.586], [9.912, 5.701, 2.964], [3.262, 8.888, 2.883], [3.949, 10.138, 0.627], [2.949, 10.684, 8.336], [4.755, 2.828, 6.409], [3.903, 3.504, 8.951], [1.597, 5.894, 11.106], [4.454, 6.109, 9.333]], "Si": [[7.401, 7.729, 0.587], [3.761, 1.919, 9.615], [1.138, 0.386, 1.357], [10.25, 8.292, 0.122], [1.166, 2.009, 8.036], [3.438, 2.417, 1.008], [11.307, 10.998, 10.657], [10.08, 1.534, 2.266], [9.897, 0.104, 5.028], [11.659, 5.709, 11.102], [6.912, 7.189, 7.064], [6.216, 2.694, 5.699], [10.414, 3.567, 9.323], [4.943, 3.715, 3.086], [2.795, 8.718, 4.404], [10.812, 4.528, 2.309], [7.79, 4.406, 7.752], [2.718, 9.538, 1.491], [5.153, 9.628, 11.324], [0.177, 9.564, 5.635], [9.405, 7.243, 2.741], [4.012, 6.731, 6.328], [1.355, 10.893, 8.145], [4.794, 7.615, 9.033]]}}, "run_times": ["melt and quench on the learned potential PET-MAD-S 1.6 (with VASP's single points, to correct its pressure), 6 runs (97 to 102 atoms): 6,346 to 8,531 s each on 4 vCPUs (AMD EPYC).", "r²SCAN+rVV10 relaxation in VASP, 6 runs (97 to 102 atoms): 377 to 26,385 s each on 16 vCPUs (AMD EPYC, Intel Xeon).", "r²SCAN response to a field in VASP, 4 runs (97 to 102 atoms): 741 to 1,053 s each on 16 vCPUs (AMD EPYC, Intel Xeon).", "r²SCAN+rVV10 force constants in VASP, 4 runs (97 to 102 atoms): 602 to 1,465 s each on 16 vCPUs (AMD EPYC, Intel Xeon).", "r²SCAN+rVV10 elastic constants in VASP, 5 runs (97 to 102 atoms): 1,114 to 2,651 s each on 16 vCPUs (AMD EPYC, Intel Xeon).", "HSE06 levels in VASP, 4 runs (97 to 102 atoms): 105 to 185 s each on 16 vCPUs (AMD EPYC, Intel Xeon).", "r²SCAN optical spectrum in VASP, 4 runs (97 to 102 atoms): 299 to 505 s each on 16 vCPUs (AMD EPYC, Intel Xeon).", "r²SCAN response to a field in VASP (again, by damped steps, as the Born charges had missed their sum rule) (99 atoms): 1,381 s on 16 vCPUs (AMD EPYC).", "r²SCAN+rVV10 elastic constants in VASP, with no result as it passed its time limit: 39,604 s on 16 vCPUs (AMD EPYC)."]}